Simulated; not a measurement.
{"formula": "Pd3CuZn4", "space_group": "P4/mmm", "property": "optical response and colour of a metal", "method": {"name": "r²SCAN", "program": "dft", "known_error": "In our tests on 21 metals, its reflectance near 633 nm missed the measured one by 4 percentage points in the median, but by 19 to 28 in copper, TiN and AuAl₂, and in an earlier test by 38 in VN."}, "notes": ["The spectrum is that of independent particles, without local fields or spin–orbit coupling. The free electrons' damping isn't calculated, but taken as 0.1 eV. The transitions between bands are smeared by 0.1 eV, and their lifetimes, which would smooth peaks and dips, are left out.", "A reflectance is a flat surface's at normal incidence, and the colour is that of its mirror reflection in daylight. They and ε are means over polarisations. The film is free-standing and has that mean ε, and the sunlight is AM1.5G. The sphere is far smaller than the wavelength, and a value for a range is a mean over photon energy.", "The lowest plasmon is taken as the first energy at which ε₁ rises through zero with an ε₂ under 2, or under 5 if that zero is sharp. The strongest peak of energy loss can lie far higher. Over 8 eV ε₁ often grazes zero, so the plasmon can be many eV wide, and another zero could have counted. Its energy hasn't been tested against measurement."], "values": {"unscreened_plasma_energy_of_free_electrons_eV": 6.96, "least_unscreened_plasma_energy_over_polarisations_eV": 6.78, "polarisation_of_plasmon_and_onset": "none, as they are those of the mean ε", "lowest_plasmon_eV": 12.29, "interband_onset_eV": null, "reflectance_percent": {"450 nm": 49, "550 nm": 62, "633 nm": 73, "650 nm": 75}, "permittivity_at_633_nm": {"ε1": -11, "ε2": 7.9}, "interband_ε2": {"0.5 eV": 65, "0.75 eV": 51, "1 eV": 26, "1.25 eV": 18, "1.5 eV": 12, "2 eV": 7.3, "3 eV": 7.7, "5 eV": 8.2}, "plasmonic_quality_−ε1/ε2_at_633_nm": 1.4, "colour_CIELAB": {"L*": 84, "a*": 3, "b*": 13, "C*": 13}, "sunlight_absorbed_by_an_opaque_piece_percent": 27, "daylight_through_a_10_nm_film_percent": 43, "width_of_hyperbolic_range_eV": 0.0, "absorption_of_a_small_sphere_in_water_um2_per_um3": {"400 to 700 nm": 28, "700 to 1350 nm": 3.0}, "mean_interband_ε2_from_800_to_2500_nm": 32}, "structure": {"cell": {"a": 2.931, "c": 12.631}, "sites": [["Pd", "1a", 0, 0, 0], ["Pd", "2g", 0, 0, 0.2563], ["Cu", "1b", 0, 0, 0.5], ["Zn", "2h", 0.5, 0.5, 0.1289], ["Zn", "2h", 0.5, 0.5, 0.3851]], "relaxed_in": "r²SCAN", "starting_structure": "a calculated one from the Alexandria database"}, "ground_state": {"method": "r²SCAN", "program": "dft", "energy_above_hull_meV_per_atom": 12, "magnetic_order": "none"}, "notes_on_the_results": {"notes": ["The free electrons' plasma energy is 6.96 eV (6.8 across c and 7.3 along c). The mean ε₁ first rises through zero at 3.93 eV, but with an ε₂ of 6.3 that is too damped to count as a plasmon. The lowest zero that is sharp, or has little loss, is the plasmon at 12.29 eV.", "Up to 8 eV, the mean ε₂ of the transitions between bands has a local peak of 8.8 at 4.9 eV. It is already over 1 at 0.3 eV, the lowest energy that is looked at, so no onset is given. A clear window, in which it stays under 1 just above the plasmon, is looked for only where the plasmon lies under 5 eV.", "At 633 nm, by axis, ε is −9.1 + 9.1i across c and −16 + 5.6i along c. Depending on the polarisation, it reflects 67% across c and 86% along c, a contrast of 19 points.", "The absorption of a small sphere of it in water has no strong, clear peak between 0.5 and 5 eV, but rises to 61 μm² per μm³ by 5 eV. The sphere's plasmon needs ε₁ near −3.5 and a small ε₂.", "From 4.60 eV to 4.92 eV, ε₁ is negative for one polarisation and positive for another, and that is the widest of several such stretches. But to count as hyperbolic it has to be larger in size than ε₂ in both, and no such range is 0.05 eV wide. Within that stretch it comes nearest at 4.84 eV, where ε is 1.6 + 8.6i across c and −1.6 + 8.6i along c."]}, "run_times": {"this_property": ["r²SCAN single point with independent-particle optics (8 atoms, 576 k-points, 50 empty bands): 32 min on 4 vCPUs (AMD EPYC)."]}}